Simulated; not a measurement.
{"formula": "FeGe2", "space_group": "I4/mcm", "property": "lattice thermal conductivity", "of": {"temperature_K": 600}, "method": {"name": "the phonons' Boltzmann equation with three-phonon, four-phonon and isotope scattering but none by electrons or spins, and wave-like tunnelling between branches, on forces from r²SCAN", "program": "The DFT code, phono3py 4.13 and FourPhonon 1.3, with our own scripts for the force constants", "known_error": "In our test on six metals, against the lattice's part in published calculations that have the electrons' scattering, three came within 15% and three were about 2 to 4 times too high, and four carbides and nitrides that we checked for their high values were 4 to 9 times too high."}, "notes": ["The conductivity is a mean over directions, for the perfect lattice as it is at 0 K, whether or not that survives to this temperature.", "The force constants were fitted to the forces in 54 randomly displaced supercells, without the long-range forces of Born charges, which need a gap.", "The forces are those of the antiferromagnetic state that was calculated, at 0 K. Heat that the spins carry is left out, and so is their scattering of phonons. That scattering would lower the lattice's part, above all where the spins are disordered.", "In r²SCAN the crystal has no gap, or one of under 0.1 eV. Heat that electrons carry, which is most of a good metal's, is left out, and so is their scattering of phonons. In our test, InAs, InSb and black phosphorus, whose calculated gaps are under 0.1 eV, came within 13% of their measured conductivities. Cu, TiC and θ-TaN came within 15% of the lattice's part in published calculations that have that scattering, but W was 4 times as high. Al was about 2 to 3.5 times as high as published even without it. TiN, HfN, TaC and NbC, which were checked for their high values, were 4 to 9 times as high as published lattice parts.", "The strongest bonds set the cubic forces' share, which says little of a loosely held atom.", "The carriers' medians are weighted by the heat that each mode carries, and that of the free path needn't be the product of the other two. These medians follow whichever modes still carry the heat, so more scattering can raise them.", "Branches are counted from the lowest at each wavevector.", "The phonons' mesh has 1,782 wavevectors, and a listed mode's share of the heat is that of all its equivalent wavevectors together. The modes nearest Γ also stand for the longer waves that the mesh misses, so their shares, and those of the lowest frequencies, depend on the mesh.", "Tunnelling between branches is in the conductivity, and is left out of the shares of the heat and of the medians. Tunnelling isn't calculated again for any figure in grains, with one isotope or without four-phonon scattering.", "The grains' walls are taken to scatter every phonon.", "The heat capacity and the diffusivity too are the vibrations' alone.", "The supercells' electrons are smeared by 0.2 eV, which weakens any anomaly that comes from the Fermi surface.", "Wavevectors q are in the reciprocal axes of the conventional cell.", "The remaining notes are on the crystal's structure and ground state.", "r²SCAN puts the magnetic metals Cr, Fe and Co too low in energy beside many of their compounds, so one that has been made can seem unstable, most of all where that element is among its competing phases.", "r²SCAN can give a metal moments that are too large, or that the real one lacks, and can choose the wrong order."], "values": {"conductivity_W_per_m_K": 4.0, "conductivity_by_axis_W_per_m_K": {"a": 3.8, "b": 3.8, "c": 4.3}, "isotopically_pure_conductivity_W_per_m_K": 4.0, "conductivity_in_100_nm_grains_W_per_m_K": 3.1, "lattice_thermal_diffusivity_mm2_per_s": 1.4, "isochoric_heat_capacity_MJ_per_m3_K": 2.85, "heat_carriers": {"median_free_path_nm": 12, "median_speed_km_per_s": 3.0, "median_lifetime_ps": 3.7, "percent_of_heat_capacity_that_carries_half_the_heat": 1.3}, "frequency_below_which_heat_is_carried_cm-1": {"50%": 78, "90%": 197}, "percent_of_heat_by_frequency_cm-1": {"0 to 25": 5, "25 to 50": 25, "50 to 75": 16, "75 to 100": 15, "100 to 125": 8, "125 to 150": 7, "150 to 175": 9, "175 to 200": 5, "200 to 225": 4, "225 to 250": 2, "over 250": 4}, "percent_of_heat_by_branch": {"1": 15, "2": 23, "3": 28, "4": 2, "5": 1, "6": 2, "7 to 18": 28}, "modes_that_carry_the_most_heat": [{"branch": 3, "at": "q = (1/9, 0, 0)", "equivalent_wavevectors": 4, "frequency_cm-1": 37, "speed_km_per_s": 5.8, "lifetime_ps": 37, "percent_of_heat": 6.7}, {"branch": 2, "at": "q = (1/9, 0, 1/11)", "equivalent_wavevectors": 8, "frequency_cm-1": 33, "speed_km_per_s": 3.6, "lifetime_ps": 24, "percent_of_heat": 2.8}, {"branch": 3, "at": "q = (1/9, 0, 1/11)", "equivalent_wavevectors": 8, "frequency_cm-1": 46, "speed_km_per_s": 5.1, "lifetime_ps": 12, "percent_of_heat": 2.7}, {"branch": 2, "at": "q = (1/9, 1/9, 0)", "equivalent_wavevectors": 4, "frequency_cm-1": 35, "speed_km_per_s": 3.8, "lifetime_ps": 32, "percent_of_heat": 2.0}, {"branch": 3, "at": "q = (0, 0, 1/11)", "equivalent_wavevectors": 2, "frequency_cm-1": 36, "speed_km_per_s": 5.7, "lifetime_ps": 23, "percent_of_heat": 1.9}, {"branch": 2, "at": "q = (1/9, 0, 0)", "equivalent_wavevectors": 4, "frequency_cm-1": 23, "speed_km_per_s": 3.5, "lifetime_ps": 27, "percent_of_heat": 1.8}, {"branch": 3, "at": "q = (1/9, 1/9, 0)", "equivalent_wavevectors": 4, "frequency_cm-1": 50, "speed_km_per_s": 5.5, "lifetime_ps": 13, "percent_of_heat": 1.8}, {"branch": 3, "at": "q = (1/9, 1/9, 1/11)", "equivalent_wavevectors": 8, "frequency_cm-1": 56, "speed_km_per_s": 5.2, "lifetime_ps": 7.2, "percent_of_heat": 1.6}], "heat_capacity_weighted_anharmonic_linewidth_percent_of_frequency": 2.9, "cubic_forces_at_classical_thermal_displacements_percent_of_harmonic": 26, "four_phonon_percent_of_heat_carrying_phonons_scattering": 14, "tunnelling_percent_of_conductivity": 5}, "structure": {"cell": {"a": 5.911, "c": 4.918}, "sites": [["Fe", "4a", 0, 0, 0.25], ["Ge", "8h", 0.1546, 0.6546, 0]], "relaxed_in": "r²SCAN", "starting_structure": "a calculated one from the Materials Project"}, "ground_state": {"method": "r²SCAN", "program": "dft", "energy_above_hull_meV_per_atom": 130, "magnetic_order": "antiferromagnetic"}, "notes_on_the_results": {"notes": ["The conductivity would be 19% higher without four-phonon scattering, and 2% lower in the relaxation-time approximation.", "Our own correction for the longest sound waves, which phono3py's mesh samples poorly, gives 10% of the conductivity.", "A separate calculation of its harmonic spectrum, by frozen waves, found no imaginary mode at its own wavevectors."]}, "run_times": {"this_property": ["Drawing of randomly displaced supercells: 1 s on 4 vCPUs (AMD EPYC).", "r²SCAN single point, 58 runs (spin-polarised): from 50 s (48 atoms, 20 k-points) to 3.2 min (60 atoms, 72 k-points) on 16 vCPUs (AMD EPYC), summing to 99 min.", "phono3py and FourPhonon, phonon Boltzmann transport with three-phonon scattering and randomly sampled four-phonon processes, after a fit of force constants to given forces (6 atoms, 1,782 three-phonon q-points): 4.1 min on 16 vCPUs (AMD EPYC).", "Together these used 27 vCPU-hours."]}}